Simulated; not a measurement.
{"formula": "Cu3Mo2O8(OH)2", "space_group": "P-1", "property": "magnetic ground state among collinear orders", "method": {"name": "r²SCAN+U (U = 3 eV on Cu and 2.7 eV on Mo)", "program": "dft", "known_error": "It can choose the wrong order, or give one to a crystal that really has none, and on three antiferromagnets of divalent Cu in our tests, r²SCAN with a U made the strongest coupling 1.3 to 1.9 times the measured one. Its competing phases and elements may have used one too. Put on one zero, their energies agreed within 0.13 meV per atom in nine of ten, but about one magnetic run in fifty ended in another state."}, "notes": ["The moments are spins alone, and a site's is that within a sphere whose radius is about 0.4 of its atom's shortest bond.", "A label such as Cu1 counts that element's sites, in the structure's order.", "In our tests on ten oxides and oxychlorides of divalent Cu, the gap in r²SCAN with a U missed measured ones by 0.4 eV on average, and was from 1.0 too narrow to 0.4 too wide."], "caution": "Some of these results are doubtful; see the notes after them.", "values": {"magnetic_order": "ferromagnetic", "kind_of_order_is_decided_in_this_method": false, "net_moment_μB_per_formula_unit": 3.0, "magnetisation_T": 0.17, "site_moments_μB": {"Cu1": 0.74, "Cu2": 0.75, "O1": 0.05, "O2": 0.08, "O3": 0.04, "O5": 0.05}, "list_of_orders": [{"order": "spins opposed in none of the Cu2–Cu2 pairs at 3.02 Å, none of the Cu1–Cu2 pairs at 3.16 Å and all of the Cu2–Cu2 pairs at 4.78 Å", "energy_meV_per_magnetic_atom": -0.2}, {"order": "spins opposed in all of the Cu2–Cu2 pairs at 3.02 Å, all of the Cu1–Cu2 pairs at 3.16 Å and all of the Cu2–Cu2 pairs at 4.78 Å", "energy_meV_per_magnetic_atom": -0.1}, {"order": "parallel spins", "energy_meV_per_magnetic_atom": 0}]}, "structure": {"cell": {"a": 5.377, "b": 5.595, "c": 7.577, "alpha": 103.56, "beta": 106.25, "gamma": 97.58}, "sites": [["Cu", "1a", 0, 0, 0], ["Cu", "2i", 0.2186, 0.5851, 0.1913], ["Mo", "2i", 0.3204, 0.7784, 0.692], ["O", "2i", 0.0374, 0.7893, 0.7715], ["O", "2i", 0.1101, 0.3192, 0.9397], ["O", "2i", 0.2232, 0.7619, 0.4472], ["O", "2i", 0.4345, 0.9516, 0.1724], ["O", "2i", 0.442, 0.5066, 0.7278], ["H", "2i", 0.2343, 0.3197, 0.8679]], "relaxed_in": "r²SCAN+U (U = 3 eV on Cu and 2.7 eV on Mo)", "starting_structure": "a measured one from the Crystallography Open Database"}, "ground_state": {"method": "r²SCAN+U", "program": "dft", "energy_above_hull_meV_per_atom": 0}, "notes_on_the_results": {"notes": ["By their coarse meshes of k-points, the list's energies can be several meV off.", "The lowest orders that were compared lie within 1 meV per magnetic atom of each other, so in this method the crystal would order only below about 10 K, if at all, unless other pairs of spins couple more strongly.", "The magnetic order is undecided, since the lowest states are too close to rank with confidence. One of them has opposed spins and no net moment, and the values are for another.", "No state is clearly lower than this one, of those found from 18 collinear starts. The list's distances and energies, per Cu, are from rougher runs with fewer k-points, on the structure relaxed from parallel spins. With the two compared states relaxed and with the full k-points, the lowest of them lies 0.1 meV per Cu below this state, which is too little to count. The gap depends on the order: in r²SCAN+U and on the same k-points, another state, with opposed spins and no net moment, has a gap that is 0.07 eV wider. In the rougher runs, an opposed order at +0.8 meV per Cu has a gap in r²SCAN+U that is 0.18 eV wider than parallel spins'. The list leaves out further states, from +0.2 up.", "The electrons with a U may settle in several states, and this is the lowest that a search found in this cell."]}}